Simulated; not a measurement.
{"formula": "AgAlSeS", "space_group": "Cc", "property": "point defect", "of": {"defect": "Se on S's site"}, "method": {"name": "DD-RSH-CAM supercell at one k-point, with the atoms held where r²SCAN left them after a search in PBEsol, and corrected for its size", "program": "VASP 6.6.1, with our DFT code for the band gap and the permittivities, and pydefect 0.10.1 for the correction", "known_error": "This sort of defect wasn't checked systematically, but donors' levels deeper than 0.1 eV were 0.4 eV from measured ones on average, and anion vacancies' 0.2 eV."}, "notes": ["Charges from +2 to −2 were calculated, in a supercell of 48 atoms whose images lie 10.7 Å apart. There, at one mean-value k-point, away from Γ, VASP relaxed 15 defect structures with PBEsol, and then, with r²SCAN, the best at each charge that the defect held. A relaxation stops, often at its first step in the second functional, once it is predicted to gain under 4 meV more in the first or 8 meV in the second, and that gain is counted. One that runs out of steps may have up to 50 meV left. The size correction (after Kumagai and Oba) uses a static permittivity of 7.8 to 8.3 by axis.", "An electron that might trap itself beside it wasn't sought. Only the nearest neighbours are listed, so longer bonds may be left out.", "The remaining notes are on the crystal's structure and ground state.", "r²SCAN puts Cu's and Ag's filled d levels too high, so such a compound's gap is typically 0.6 to 1.1 eV too narrow, and can close."], "structure": {"cell": {"a": 8.291, "b": 8.303, "c": 6.677, "beta": 127.36}, "sites": [["Ag", "4a", 0, 0.1414, 0], ["Al", "4a", 0.016, 0.3799, 0.5011], ["Se", "4a", 0.1545, 0.1399, 0.747], ["S", "4a", 0.1173, 0.4013, 0.2543]], "relaxed_in": "r²SCAN", "starting_structure": "a calculated one, made by putting other elements into a structure from the Materials Project or the Crystallography Open Database and relaxing it with the learned potential PET-OMat"}, "values": {"host_band_gap_eV": 3.32, "stable_charges": [0], "transition_levels": []}, "ground_state": {"method": "r²SCAN", "program": "our DFT code", "energy_above_hull_meV_per_atom": 4, "magnetic_order": "none"}, "notes_on_the_results": {"notes": ["VASP then ran DD-RSH-CAM on one of the defect's structures and on the perfect cell, with the atoms held. Those are the states that were stable in r²SCAN or might become so, and the hybrid hasn't tested any other charge. The valence-band top is the perfect cell's highest level, moved by r²SCAN's step from its k-point to the true top, and the gap of 3.3 eV is DD-RSH-CAM's by our DFT code. DD-RSH-CAM's share of exact exchange falls from 100% at short range to 18% at long range, which is the inverse of the crystal's electronic permittivity, and is half way between at 0.4 Å.", "The defect is neutral at every Fermi level, with no level found in the gap. No positive state was found to be stable in the gap. No negative state was found to be stable in the gap.", "Counting from the valence-band top, the study from r²SCAN's energies, in HSE06's gap of 2.7 eV, has no level in the gap.", "At a charge of 0, it has 2 Al at 2.38 Å and 2 Ag at 2.65 Å, where S had 2 Al at 2.27 Å and 2 Ag at 2.55 Å."]}, "run_times": {"this_property": ["Our DFT code, r²SCAN DFPT permittivity and Born charges with their ground state (8 atoms, 80 k-points, further k-points of its own for the field's response): 33 s on 16 vCPUs (AMD EPYC).", "Our DFT code, RPA@r²SCAN dielectric matrix at one q-point with its ground state (8 atoms, 4 k-points, 762 empty bands, 150 eV screening cutoff): 25 s on 16 vCPUs (AMD EPYC).", "Our DFT code, DD-RSH-CAM single point (8 atoms, 60 k-points): 80 s on 16 vCPUs (AMD EPYC).", "Our DFT code, DD-RSH-CAM's screened stand-in single point with band energies (8 atoms, 60 k-points, bands at 3 k-points): 55 s on 16 vCPUs (AMD EPYC).", "Our DFT code, r²SCAN single point (8 atoms, 60 k-points): 10 s on 4 vCPUs (AMD EPYC).", "Our DFT code, HSE06 single point with band energies (8 atoms, 60 k-points, bands at 3 k-points): 54 s on 16 vCPUs (AMD EPYC).", "Our DFT code, r²SCAN single point with band energies (8 atoms, 5×5×5 k-mesh, bands at 4 k-points): 14 s on 4 vCPUs (AMD EPYC).", "Our DFT code, r²SCAN DFPT Γ-point phonons, permittivity and Born charges with their ground state (8 atoms, 80 k-points, further k-points of its own for the field's response): 42 s on 16 vCPUs (AMD EPYC).", "pydefect, finite-size charge corrections, 12 runs: 2 to 3 s each on 4 vCPUs (AMD EPYC), summing to 26 s.", "Its runs, timed or not, include those on the perfect crystal, and the semilocal search for the defect's structures."]}}